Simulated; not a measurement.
{"formula": "Na2TmWO4(PO4)", "space_group": "Ibca", "property": "electric field gradients and quadrupole couplings", "method": {"name": "r²SCAN", "program": "our DFT code", "known_error": "In our tests on 74 crystals, 83 quadrupole couplings of various elements lay typically 10% from the measured ones, and within 25% four times in five, though small ones can be far off."}, "notes": ["The gradients are for atoms at rest. Vzz is the tensor's principal value of largest size. A coupling is the size of eQVzz/h, for the isotope's tabulated quadrupole moment Q (Stone, IAEA, INDC(NDS)-0833, 2021). A site's number counts its element's sites in the structure's order.", "Spin–orbit coupling is left out, which can move the gradients at and beside W. In our tests it moved some heavy elements' by next to nothing, and Bi's in Bi₂Se₃ by over half.", "We haven't compared a gradient at W with measurement, so the known error doesn't cover it.", "Any hyperfine field from the 4f moments of Tm is left out.", "The remaining notes are on the crystal's structure and ground state.", "Tm is calculated as trivalent, with its 4f electrons held in the core, so their moment and levels are left out. Its PAW file is pslibrary's, regenerated with an added f projector that was set by agreement with VASP.", "Tm's empty 4f level may really lie below the conduction band, and narrow the gap.", "The gap in r²SCAN is usually too narrow, unless a real 4f level lies inside it.", "The ground state's values with spin–orbit coupling are our DFT code's without it, plus the changes that VASP finds in r²SCAN, since our DFT code can't add it with our PAW files that hold 4f electrons in the core."], "caution": "Some of these results are doubtful; see the notes after them.", "values": {"sites": {"Na": {"Vzz_1e21_V_per_m2": -1.63, "asymmetry": 0.44, "Vzz_axis": "towards a neighbouring O", "isotope": "23Na", "quadrupole_coupling_size_MHz": 4.09, "highest_NQR_line_MHz": 2.11}, "Tm": {"Vzz_1e21_V_per_m2": null}, "W": {"Vzz_1e21_V_per_m2": -10.1, "asymmetry": 0.97}, "P": {"Vzz_1e21_V_per_m2": 1.5, "asymmetry": 0.19}, "O1": {"Vzz_1e21_V_per_m2": 1.16, "asymmetry": 0.29, "isotope": "17O", "quadrupole_coupling_size_MHz": 0.716, "highest_NQR_line_MHz": 0.211}, "O2": {"Vzz_1e21_V_per_m2": 8.18, "asymmetry": 0.17, "isotope": "17O", "quadrupole_coupling_size_MHz": 5.07, "highest_NQR_line_MHz": 1.51}, "O3": {"Vzz_1e21_V_per_m2": -2.47, "asymmetry": 0.93, "isotope": "17O", "quadrupole_coupling_size_MHz": 1.53, "highest_NQR_line_MHz": 0.41}, "O4": {"Vzz_1e21_V_per_m2": 7.48, "asymmetry": 0.2, "isotope": "17O", "quadrupole_coupling_size_MHz": 4.63, "highest_NQR_line_MHz": 1.38}}}, "structure": {"cell": {"a": 6.782, "b": 11.97, "c": 17.979}, "sites": [["Na", "16f", 0.0056, 0.0569, 0.1542], ["Tm", "8d", 0.25, 0.3209, 0], ["W", "8e", 0, 0.25, 0.3238], ["P", "8d", 0.25, 0.0678, 0], ["O", "16f", 0.0408, 0.129, 0.7696], ["O", "16f", 0.073, 0.1484, 0.0065], ["O", "16f", 0.2142, 0.2269, 0.3802], ["O", "16f", 0.2409, 0.0088, 0.5682]], "relaxed_in": "r²SCAN", "starting_structure": "a calculated one from the Materials Project"}, "ground_state": {"method": "r²SCAN", "program": "our DFT code", "energy_above_hull_meV_per_atom": 22, "magnetic_order_without_4f_moments": "none"}, "notes_on_the_results": {"notes": ["In 10²¹ V/m², Vzz comes out as −6.67 (asymmetry 0.98) at Tm. That isn't given as a value, since the 4f electrons are frozen as a round shell, which leaves out their own gradient.", "Where the asymmetry is near 1, Vzz's sign and axis say little."]}, "run_times": {"this_property": ["Our DFT code, r²SCAN single point with electric field gradients (52 atoms, 72 k-points): 29 s on 16 vCPUs (AMD EPYC)."]}}